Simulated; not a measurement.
{"material": "amorphous Hf₀.₇Nd₀.₃O₁.₈₅ on 4H-SiC", "family": "amorphous insulators on GaN and silicon carbide", "design": {"channel": "4H-SiC", "host": "Hf", "guest": "Nd", "share": 0.3, "nitrogen": 0}, "what": "one periodic stack of amorphous Hf₀.₇Nd₀.₃O₁.₈₅ and 4H-SiC(0001), with two interfaces", "formula": "Hf23Nd10C120H24O73Si120", "method": "Quenched from the melt with the learned potential PET-MAD, and partly relaxed in r²SCAN (our DFT code) with the channel's inner planes held. The barriers use this stack's line-up, HSE06 edges for the channel, and dielectric-dependent PBE0 edges for the vibrating glass. The channel is two mirrored halves, whose backs are capped with hydrogen and face each other across a gap.", "check_against_measurements": {"summary": "Barriers for holes were compared with 18 photoemission values from three groups, mostly of simple oxides on GaN. A change of insulator within one group's values was 0.63 eV off, against 1.03 eV for predicting no change, but among the metal oxides alone it was hardly better than predicting no change. Barriers for electrons failed the same check (1.6 eV off, no better than no change), and oxynitrides, the interface's own dipole and the other properties are unchecked.", "properties": {"barrier for holes": {"bar": "missed, with an error in a change of 0.63 eV, where 0.5 was allowed and predicting no change gives 1.03", "least_change_taken_as_resolved": "0.65 eV"}}, "failed": {"barrier for electrons": "an error in a change of 1.63 eV, against a bar of 0.50 and 1.60 for predicting no change"}}, "known_limit": "Against 12 measured cases on GaN and SiC, ten of this method's conduction edges were within about 0.8 eV, as often high as low. MgO's was about 3 eV too low, and that of an oxide of Al and Ti 1.5 eV too high. So a change in the barrier for electrons between insulators was no better than predicting none. Where our DFT code holds a lanthanide's 4f shell in the core, it uses pslibrary's PAW files with an added f projector. That projector was set by agreement with VASP, so a repeat in VASP isn't wholly independent.", "caveats": ["The learned potential treated Nd as La. DFT has Nd with its 4f shell in the core, so the edges leave out any 4f levels.", "By our own rule, a cell is partly crystallised if its cations' strongest Bragg peak is over half a perfect crystal's. Glassy ones have 0.15 to 0.4 of it, and some lie between.", "The hybrid's gaps of these glasses can miss those of real films by about 2 eV either way. Silica's is 9.9 eV against a measured 8.9 (Afanas'ev and Stesmans, 2000), and MgO's barriers on GaN are 2.3 eV for holes and 0.1 for electrons, against a measured 1.2 and 2.8 (Supardan and colleagues, 2019)."], "against_photoemission": "This very pair wasn't compared. In the check's HfO₂ on 4H-SiC, the insulator's conduction edge over the channel's valence edge is 0.23 eV above one group's measured value, and the barrier for holes is 0.57 eV above one group's measured value. This design may miss by another amount.", "quench_ps": 14.1, "partly_crystallised": false, "strongest_bragg_peak_of_the_cations": 0.398, "barriers_ev": {"electrons": 0.534, "holes": 2.171}, "r2scan_gap_at_one_k_point_ev": 2.802, "largest_force_left_ev_angstrom": 0.398, "structure_from_learned_potential": {"lattice_angstrom": [[9.228, 5.328, 0.0], [-9.228, 5.328, 0.0], [0.0, 0.0, 44.859]], "sites_fractional": [["Si", 0.9951, 0.4963, 0.6105], ["Si", 0.1644, 0.8305, 0.6114], ["Si", 0.001, 0.9989, 0.6112], ["Si", 0.1638, 0.3312, 0.6102], ["Si", 0.3247, 0.6618, 0.6112], ["Si", 0.3297, 0.1674, 0.6107], ["Si", 0.4974, 0.5006, 0.6117], ["Si", 0.667, 0.8333, 0.6117], ["Si", 0.5027, 0.995, 0.6114], ["Si", 0.6688, 0.3325, 0.6128], ["Si", 0.8309, 0.6635, 0.6114], ["Si", 0.834, 0.165, 0.6116], ["C", 0.1614, 0.6638, 0.5967], ["C", 0.3337, 0.9993, 0.5984], ["C", 0.165, 0.1655, 0.5961], ["C", 0.3318, 0.4988, 0.5971], ["C", 0.4969, 0.8275, 0.5972], ["C", 0.5012, 0.334, 0.5985], ["C", 0.6649, 0.6654, 0.5976], ["C", 0.8332, 0.9993, 0.5974], ["C", 0.6669, 0.1658, 0.598], ["C", 0.8304, 0.4973, 0.5969], ["C", 0.9985, 0.8307, 0.5975], ["C", 0.9977, 0.3318, 0.5969], ["Si", 0.1656, 0.6662, 0.5547], ["Si", 0.3333, 0.9998, 0.5554], ["Si", 0.1662, 0.1663, 0.5545], ["Si", 0.3335, 0.5001, 0.5549], ["Si", 0.4994, 0.8321, 0.5551], ["Si", 0.5007, 0.3338, 0.5554], ["Si", 0.6661, 0.6664, 0.5551], ["Si", 0.8332, 1.0, 0.5551], ["Si", 0.6668, 0.1668, 0.5553], ["Si", 0.8326, 0.4994, 0.5549], ["Si", 0.9996, 0.8327, 0.5551], ["Si", 0.9993, 0.3329, 0.5547], ["C", 0.1667, 0.5, 0.5409], ["C", 0.3333, 0.8333, 0.5409], ["C", 0.1667, 1.0, 0.5409], ["C", 0.3333, 0.3333, 0.5409], ["C", 0.5, 0.6667, 0.5409], ["C", 0.5, 0.1667, 0.5409], ["C", 0.6667, 0.5, 0.5409], ["C", 0.8333, 0.8333, 0.5409], ["C", 0.6667, 1.0, 0.5409], ["C", 0.8333, 0.3333, 0.5409], ["C", 0.0, 0.6667, 0.5409], ["C", 0.0, 0.1667, 0.5409], ["Si", 0.1667, 0.5, 0.4986], ["Si", 0.3333, 0.8333, 0.4986], ["Si", 0.1667, 1.0, 0.4986], ["Si", 0.3333, 0.3333, 0.4986], ["Si", 0.5, 0.6667, 0.4986], ["Si", 0.5, 0.1667, 0.4986], ["Si", 0.6667, 0.5, 0.4986], ["Si", 0.8333, 0.8333, 0.4986], ["Si", 0.6667, 1.0, 0.4986], ["Si", 0.8333, 0.3333, 0.4986], ["Si", 0.0, 0.6667, 0.4986], ["Si", 0.0, 0.1667, 0.4986], ["C", 0.1667, 0.6667, 0.4846], ["C", 0.3333, 0.0, 0.4846], ["C", 0.1667, 0.1667, 0.4846], ["C", 0.3333, 0.5, 0.4846], ["C", 0.5, 0.8333, 0.4846], ["C", 0.5, 0.3333, 0.4846], ["C", 0.6667, 0.6667, 0.4846], ["C", 0.8333, 0.0, 0.4846], ["C", 0.6667, 0.1667, 0.4846], ["C", 0.8333, 0.5, 0.4846], ["C", 0.0, 0.8333, 0.4846], ["C", 0.0, 0.3333, 0.4846], ["Si", 0.1667, 0.6667, 0.4425], ["Si", 0.3333, 0.0, 0.4425], ["Si", 0.1667, 0.1667, 0.4425], ["Si", 0.3333, 0.5, 0.4425], ["Si", 0.5, 0.8333, 0.4425], ["Si", 0.5, 0.3333, 0.4425], ["Si", 0.6667, 0.6667, 0.4425], ["Si", 0.8333, 0.0, 0.4425], ["Si", 0.6667, 0.1667, 0.4425], ["Si", 0.8333, 0.5, 0.4425], ["Si", 0.0, 0.8333, 0.4425], ["Si", 0.0, 0.3333, 0.4425], ["C", 1.0, 0.5, 0.4286], ["C", 0.1667, 0.8333, 0.4286], ["C", 0.0, 0.0, 0.4286], ["C", 0.1667, 0.3333, 0.4286], ["C", 0.3333, 0.6667, 0.4286], ["C", 0.3333, 0.1667, 0.4286], ["C", 0.5, 0.5, 0.4286], ["C", 0.6667, 0.8333, 0.4286], ["C", 0.5, 1.0, 0.4286], ["C", 0.6667, 0.3333, 0.4286], ["C", 0.8333, 0.6667, 0.4286], ["C", 0.8333, 0.1667, 0.4286], ["Si", 1.0, 0.5, 0.3864], ["Si", 0.1667, 0.8333, 0.3864], ["Si", 0.0, 0.0, 0.3864], ["Si", 0.1667, 0.3333, 0.3864], ["Si", 0.3333, 0.6667, 0.3864], ["Si", 0.3333, 0.1667, 0.3864], ["Si", 0.5, 0.5, 0.3864], ["Si", 0.6667, 0.8333, 0.3864], ["Si", 0.5, 1.0, 0.3864], ["Si", 0.6667, 0.3333, 0.3864], ["Si", 0.8333, 0.6667, 0.3864], ["Si", 0.8333, 0.1667, 0.3864], ["C", 0.1667, 0.6667, 0.3723], ["C", 0.3333, 0.0, 0.3723], ["C", 0.1667, 0.1667, 0.3723], ["C", 0.3333, 0.5, 0.3723], ["C", 0.5, 0.8333, 0.3723], ["C", 0.5, 0.3333, 0.3723], ["C", 0.6667, 0.6667, 0.3723], ["C", 0.8333, 0.0, 0.3723], ["C", 0.6667, 0.1667, 0.3723], ["C", 0.8333, 0.5, 0.3723], ["C", 0.0, 0.8333, 0.3723], ["C", 0.0, 0.3333, 0.3723], ["H", 0.1667, 0.6667, 0.3485], ["H", 0.3333, 0.0, 0.3485], ["H", 0.1667, 0.1667, 0.3485], ["H", 0.3333, 0.5, 0.3485], ["H", 0.5, 0.8333, 0.3485], ["H", 0.5, 0.3333, 0.3485], ["H", 0.6667, 0.6667, 0.3485], ["H", 0.8333, 0.0, 0.3485], ["H", 0.6667, 0.1667, 0.3485], ["H", 0.8333, 0.5, 0.3485], ["H", 0.0, 0.8333, 0.3485], ["H", 0.0, 0.3333, 0.3485], ["Si", 0.999, 0.5009, 0.9991], ["Si", 0.1686, 0.8392, 0.9967], ["Si", 0.9945, 0.0, 0.9985], ["Si", 0.1659, 0.3348, 0.9994], ["Si", 0.3356, 0.6763, 0.9977], ["Si", 0.3323, 0.1687, 0.0001], ["Si", 0.4998, 0.4992, 0.0013], ["Si", 0.6624, 0.8277, 0.0017], ["Si", 0.5022, 0.0066, 0.0017], ["Si", 0.6695, 0.3351, 0.0015], ["Si", 0.8338, 0.6691, 0.9984], ["Si", 0.8316, 0.1659, 0.002], ["C", 0.1662, 0.6706, 0.0118], ["C", 0.3315, 0.0012, 0.0137], ["C", 0.1636, 0.1666, 0.0129], ["C", 0.3327, 0.5044, 0.0124], ["C", 0.5002, 0.8366, 0.0142], ["C", 0.4996, 0.3328, 0.0147], ["C", 0.6674, 0.6652, 0.0148], ["C", 0.8303, 0.9978, 0.0143], ["C", 0.6684, 0.1692, 0.0155], ["C", 0.8351, 0.5041, 0.0135], ["C", 0.0012, 0.8361, 0.012], ["C", 0.9996, 0.3346, 0.0141], ["Si", 0.1667, 0.6678, 0.0551], ["Si", 0.3322, 0.9996, 0.056], ["Si", 0.1658, 0.1663, 0.0556], ["Si", 0.3328, 0.5012, 0.0555], ["Si", 0.4997, 0.8335, 0.0563], ["Si", 0.4998, 0.333, 0.0564], ["Si", 0.6672, 0.6663, 0.0564], ["Si", 0.8331, 0.9995, 0.0564], ["Si", 0.667, 0.1671, 0.057], ["Si", 0.834, 0.5013, 0.0559], ["Si", 0.0007, 0.8338, 0.0552], ["Si", 0.0002, 0.3339, 0.0561], ["C", 0.1667, 0.5, 0.07], ["C", 0.3333, 0.8333, 0.07], ["C", 0.1667, 1.0, 0.07], ["C", 0.3333, 0.3333, 0.07], ["C", 0.5, 0.6667, 0.07], ["C", 0.5, 0.1667, 0.07], ["C", 0.6667, 0.5, 0.07], ["C", 0.8333, 0.8333, 0.07], ["C", 0.6667, 1.0, 0.07], ["C", 0.8333, 0.3333, 0.07], ["C", 0.0, 0.6667, 0.07], ["C", 0.0, 0.1667, 0.07], ["Si", 0.1667, 0.5, 0.1123], ["Si", 0.3333, 0.8333, 0.1123], ["Si", 0.1667, 1.0, 0.1123], ["Si", 0.3333, 0.3333, 0.1123], ["Si", 0.5, 0.6667, 0.1123], ["Si", 0.5, 0.1667, 0.1123], ["Si", 0.6667, 0.5, 0.1123], ["Si", 0.8333, 0.8333, 0.1123], ["Si", 0.6667, 1.0, 0.1123], ["Si", 0.8333, 0.3333, 0.1123], ["Si", 0.0, 0.6667, 0.1123], ["Si", 0.0, 0.1667, 0.1123], ["C", 0.1667, 0.6667, 0.1263], ["C", 0.3333, 0.0, 0.1263], ["C", 0.1667, 0.1667, 0.1263], ["C", 0.3333, 0.5, 0.1263], ["C", 0.5, 0.8333, 0.1263], ["C", 0.5, 0.3333, 0.1263], ["C", 0.6667, 0.6667, 0.1263], ["C", 0.8333, 0.0, 0.1263], ["C", 0.6667, 0.1667, 0.1263], ["C", 0.8333, 0.5, 0.1263], ["C", 0.0, 0.8333, 0.1263], ["C", 0.0, 0.3333, 0.1263], ["Si", 0.1667, 0.6667, 0.1684], ["Si", 0.3333, 0.0, 0.1684], ["Si", 0.1667, 0.1667, 0.1684], ["Si", 0.3333, 0.5, 0.1684], ["Si", 0.5, 0.8333, 0.1684], ["Si", 0.5, 0.3333, 0.1684], ["Si", 0.6667, 0.6667, 0.1684], ["Si", 0.8333, 0.0, 0.1684], ["Si", 0.6667, 0.1667, 0.1684], ["Si", 0.8333, 0.5, 0.1684], ["Si", 0.0, 0.8333, 0.1684], ["Si", 0.0, 0.3333, 0.1684], ["C", 1.0, 0.5, 0.1823], ["C", 0.1667, 0.8333, 0.1823], ["C", 0.0, 0.0, 0.1823], ["C", 0.1667, 0.3333, 0.1823], ["C", 0.3333, 0.6667, 0.1823], ["C", 0.3333, 0.1667, 0.1823], ["C", 0.5, 0.5, 0.1823], ["C", 0.6667, 0.8333, 0.1823], ["C", 0.5, 1.0, 0.1823], ["C", 0.6667, 0.3333, 0.1823], ["C", 0.8333, 0.6667, 0.1823], ["C", 0.8333, 0.1667, 0.1823], ["Si", 1.0, 0.5, 0.2245], ["Si", 0.1667, 0.8333, 0.2245], ["Si", 0.0, 0.0, 0.2245], ["Si", 0.1667, 0.3333, 0.2245], ["Si", 0.3333, 0.6667, 0.2245], ["Si", 0.3333, 0.1667, 0.2245], ["Si", 0.5, 0.5, 0.2245], ["Si", 0.6667, 0.8333, 0.2245], ["Si", 0.5, 1.0, 0.2245], ["Si", 0.6667, 0.3333, 0.2245], ["Si", 0.8333, 0.6667, 0.2245], ["Si", 0.8333, 0.1667, 0.2245], ["C", 0.1667, 0.6667, 0.2386], ["C", 0.3333, 0.0, 0.2386], ["C", 0.1667, 0.1667, 0.2386], ["C", 0.3333, 0.5, 0.2386], ["C", 0.5, 0.8333, 0.2386], ["C", 0.5, 0.3333, 0.2386], ["C", 0.6667, 0.6667, 0.2386], ["C", 0.8333, 0.0, 0.2386], ["C", 0.6667, 0.1667, 0.2386], ["C", 0.8333, 0.5, 0.2386], ["C", 0.0, 0.8333, 0.2386], ["C", 0.0, 0.3333, 0.2386], ["H", 0.1667, 0.6667, 0.2624], ["H", 0.3333, 0.0, 0.2624], ["H", 0.1667, 0.1667, 0.2624], ["H", 0.3333, 0.5, 0.2624], ["H", 0.5, 0.8333, 0.2624], ["H", 0.5, 0.3333, 0.2624], ["H", 0.6667, 0.6667, 0.2624], ["H", 0.8333, 0.0, 0.2624], ["H", 0.6667, 0.1667, 0.2624], ["H", 0.8333, 0.5, 0.2624], ["H", 0.0, 0.8333, 0.2624], ["H", 0.0, 0.3333, 0.2624], ["O", 0.3037, 0.7721, 0.7005], ["O", 0.9373, 0.1014, 0.8436], ["Hf", 0.6179, 0.4312, 0.8687], ["Hf", 0.7414, 0.134, 0.7407], ["O", 0.48, 0.0892, 0.91], ["Hf", 0.4392, 0.7153, 0.8773], ["O", 0.3395, 0.177, 0.9636], ["O", 0.4032, 0.3005, 0.8631], ["O", 0.9489, 0.3638, 0.8226], ["O", 0.4976, 0.7731, 0.7809], ["O", 0.5105, 0.6198, 0.9034], ["O", 0.6842, 0.6856, 0.698], ["O", 0.8943, 0.8696, 0.7395], ["O", 0.6857, 0.3414, 0.6506], ["Nd", 0.3783, 0.0277, 0.6771], ["O", 0.8319, 0.158, 0.965], ["O", 0.6727, 0.8376, 0.6481], ["O", 0.5143, 0.9854, 0.6474], ["O", 0.8979, 0.1886, 0.7096], ["O", 0.6669, 0.6269, 0.7593], ["Nd", 0.2971, 0.7517, 0.7517], ["Hf", 0.6436, 0.6251, 0.9346], ["O", 0.9925, 0.4856, 0.9625], ["Hf", 0.6841, 0.5923, 0.8047], ["Hf", 0.395, 0.8788, 0.9331], ["O", 0.6584, 0.1546, 0.8247], ["O", 0.1848, 0.316, 0.8182], ["O", 0.2967, 0.5555, 0.8527], ["Hf", 0.5501, 0.9547, 0.8077], ["O", 0.832, 0.5433, 0.7813], ["Hf", 0.7807, 0.9781, 0.9363], ["O", 0.0842, 0.7803, 0.7638], ["O", 0.4918, 0.5, 0.6497], ["O", 0.809, 0.827, 0.9148], ["O", 0.8184, 0.6477, 0.6477], ["Hf", 0.8697, 0.6606, 0.7402], ["Hf", 0.7075, 0.8306, 0.7628], ["O", 0.1647, 0.331, 0.6462], ["O", 0.0879, 0.0192, 0.8977], ["O", 0.7409, 0.4693, 0.7166], ["Nd", 0.6978, 0.1298, 0.8753], ["O", 0.8827, 0.1531, 0.9096], ["Hf", 0.149, 0.8222, 0.8062], ["Hf", 0.2958, 0.5316, 0.8066], ["O", 0.6308, 0.2145, 0.766], ["O", 0.9045, 0.3022, 0.7657], ["Hf", 0.0191, 0.8635, 0.9289], ["O", 0.6571, 0.1934, 0.7056], ["Hf", 0.1057, 0.3466, 0.7304], ["Nd", 0.9113, 0.866, 0.8567], ["O", 0.3486, 0.7149, 0.9619], ["O", 0.5531, 0.8805, 0.8483], ["Nd", 0.1553, 0.0435, 0.749], ["Hf", 0.0038, 0.3348, 0.9391], ["Hf", 0.5103, 0.2427, 0.9381], ["O", 0.6558, 0.8094, 0.9649], ["Nd", 0.0417, 0.5723, 0.8714], ["O", 0.0071, 0.9991, 0.6472], ["Hf", 0.5291, 0.2705, 0.7336], ["O", 0.6517, 0.9202, 0.7275], ["O", 0.833, 0.6781, 0.9615], ["O", 0.1773, 0.8567, 0.9588], ["O", 0.9831, 0.7128, 0.9004], ["O", 0.4712, 0.511, 0.807], ["O", 0.1676, 0.8231, 0.6484], ["O", 0.7886, 0.8103, 0.8042], ["O", 0.065, 0.1893, 0.7639], ["O", 0.7477, 0.0309, 0.783], ["O", 0.3741, 0.0592, 0.7279], ["Hf", 0.1158, 0.6543, 0.6779], ["O", 0.7001, 0.6285, 0.8525], ["O", 0.6733, 0.3257, 0.9654], ["O", 0.0082, 0.7159, 0.7047], ["O", 0.1489, 0.0113, 0.8091], ["O", 0.5868, 0.9106, 0.9137], ["O", 0.9704, 0.9901, 0.9616], ["O", 0.322, 0.1753, 0.6473], ["O", 0.6016, 0.4328, 0.9147], ["O", 0.4763, 0.3303, 0.6945], ["O", 0.0258, 0.459, 0.7032], ["O", 0.2917, 0.4678, 0.7043], ["O", 0.2179, 0.5025, 0.7628], ["Hf", 0.8413, 0.3093, 0.6785], ["Nd", 0.158, 0.2597, 0.8742], ["O", 0.3, 0.6511, 0.6475], ["O", 0.0084, 0.7275, 0.8382], ["O", 0.8404, 0.1729, 0.6487], ["O", 0.0985, 0.4173, 0.9008], ["Hf", 0.7827, 0.3456, 0.7982], ["Hf", 0.6681, 0.5166, 0.6773], ["Hf", 0.9752, 0.2039, 0.8034], ["O", 0.3729, 0.96, 0.796], ["O", 0.3874, 0.2727, 0.7612], ["O", 0.5081, 0.4975, 0.9652], ["O", 0.505, 0.0255, 0.9655], ["Hf", 0.2884, 0.3153, 0.6768], ["O", 0.7687, 0.3738, 0.8762], ["O", 0.1449, 0.1812, 0.7068], ["O", 0.9829, 0.489, 0.6478], ["Nd", 0.8665, 0.9515, 0.6854], ["Nd", 0.3742, 0.2328, 0.8116], ["Nd", 0.4818, 0.711, 0.6822], ["O", 0.6385, 0.3905, 0.8223], ["O", 0.1538, 0.329, 0.9627], ["O", 0.2247, 0.6798, 0.808], ["O", 0.2955, 0.7554, 0.8964]]}, "structure_after_r2scan": {"lattice_angstrom": [[9.228, 5.328, 0.0], [-9.228, 5.328, 0.0], [0.0, 0.0, 44.859]], "sites_fractional": [["Si", 0.9957, 0.4957, 0.6105], ["Si", 0.1649, 0.8295, 0.6119], ["Si", 0.0012, 0.9978, 0.6116], ["Si", 0.1648, 0.3298, 0.6106], ["Si", 0.3274, 0.6617, 0.6117], ["Si", 0.3299, 0.165, 0.6112], ["Si", 0.4974, 0.4994, 0.6118], ["Si", 0.6672, 0.8321, 0.6127], ["Si", 0.503, 0.9956, 0.6114], ["Si", 0.6694, 0.3308, 0.6119], ["Si", 0.831, 0.6617, 0.611], ["Si", 0.834, 0.1646, 0.6116], ["C", 0.1631, 0.6633, 0.5972], ["C", 0.3333, 0.998, 0.5984], ["C", 0.1656, 0.1644, 0.5964], ["C", 0.332, 0.4979, 0.5973], ["C", 0.4983, 0.8278, 0.5977], ["C", 0.5009, 0.3326, 0.5987], ["C", 0.6649, 0.6648, 0.5978], ["C", 0.833, 0.9982, 0.5979], ["C", 0.6674, 0.1648, 0.5975], ["C", 0.8315, 0.4964, 0.5965], ["C", 0.999, 0.8297, 0.5977], ["C", 0.9989, 0.3311, 0.5972], ["Si", 0.1659, 0.6661, 0.555], ["Si", 0.333, 0.9994, 0.5554], ["Si", 0.1663, 0.1661, 0.5548], ["Si", 0.3335, 0.4999, 0.555], ["Si", 0.4997, 0.8319, 0.5553], ["Si", 0.5005, 0.3335, 0.5554], ["Si", 0.6659, 0.6664, 0.5553], ["Si", 0.833, 0.9996, 0.5554], ["Si", 0.667, 0.1666, 0.5552], ["Si", 0.8329, 0.4992, 0.5547], ["Si", 0.9999, 0.8326, 0.5553], ["Si", 0.9996, 0.3327, 0.5549], ["C", 0.1667, 0.5, 0.5409], ["C", 0.3333, 0.8333, 0.5409], ["C", 0.1667, 1.0, 0.5409], ["C", 0.3333, 0.3333, 0.5409], ["C", 0.5, 0.6667, 0.5409], ["C", 0.5, 0.1667, 0.5409], ["C", 0.6667, 0.5, 0.5409], ["C", 0.8333, 0.8333, 0.5409], ["C", 0.6667, 1.0, 0.5409], ["C", 0.8333, 0.3333, 0.5409], ["C", 0.0, 0.6667, 0.5409], ["C", 0.0, 0.1667, 0.5409], ["Si", 0.1667, 0.5, 0.4986], ["Si", 0.3333, 0.8333, 0.4986], ["Si", 0.1667, 1.0, 0.4986], ["Si", 0.3333, 0.3333, 0.4986], ["Si", 0.5, 0.6667, 0.4986], ["Si", 0.5, 0.1667, 0.4986], ["Si", 0.6667, 0.5, 0.4986], ["Si", 0.8333, 0.8333, 0.4986], ["Si", 0.6667, 1.0, 0.4986], ["Si", 0.8333, 0.3333, 0.4986], ["Si", 0.0, 0.6667, 0.4986], ["Si", 0.0, 0.1667, 0.4986], ["C", 0.1667, 0.6667, 0.4846], ["C", 0.3333, 0.0, 0.4846], ["C", 0.1667, 0.1667, 0.4846], ["C", 0.3333, 0.5, 0.4846], ["C", 0.5, 0.8333, 0.4846], ["C", 0.5, 0.3333, 0.4846], ["C", 0.6667, 0.6667, 0.4846], ["C", 0.8333, 0.0, 0.4846], ["C", 0.6667, 0.1667, 0.4846], ["C", 0.8333, 0.5, 0.4846], ["C", 0.0, 0.8333, 0.4846], ["C", 0.0, 0.3333, 0.4846], ["Si", 0.1667, 0.6667, 0.4425], ["Si", 0.3333, 0.0, 0.4425], ["Si", 0.1667, 0.1667, 0.4425], ["Si", 0.3333, 0.5, 0.4425], ["Si", 0.5, 0.8333, 0.4425], ["Si", 0.5, 0.3333, 0.4425], ["Si", 0.6667, 0.6667, 0.4425], ["Si", 0.8333, 0.0, 0.4425], ["Si", 0.6667, 0.1667, 0.4425], ["Si", 0.8333, 0.5, 0.4425], ["Si", 0.0, 0.8333, 0.4425], ["Si", 0.0, 0.3333, 0.4425], ["C", 1.0, 0.5, 0.4286], ["C", 0.1667, 0.8333, 0.4286], ["C", 0.0, 0.0, 0.4286], ["C", 0.1667, 0.3333, 0.4286], ["C", 0.3333, 0.6667, 0.4286], ["C", 0.3333, 0.1667, 0.4286], ["C", 0.5, 0.5, 0.4286], ["C", 0.6667, 0.8333, 0.4286], ["C", 0.5, 1.0, 0.4286], ["C", 0.6667, 0.3333, 0.4286], ["C", 0.8333, 0.6667, 0.4286], ["C", 0.8333, 0.1667, 0.4286], ["Si", 1.0, 0.5, 0.3864], ["Si", 0.1667, 0.8333, 0.3864], ["Si", 0.0, 0.0, 0.3864], ["Si", 0.1667, 0.3333, 0.3864], ["Si", 0.3333, 0.6667, 0.3864], ["Si", 0.3333, 0.1667, 0.3864], ["Si", 0.5, 0.5, 0.3864], ["Si", 0.6667, 0.8333, 0.3864], ["Si", 0.5, 1.0, 0.3864], ["Si", 0.6667, 0.3333, 0.3864], ["Si", 0.8333, 0.6667, 0.3864], ["Si", 0.8333, 0.1667, 0.3864], ["C", 0.1667, 0.6667, 0.3723], ["C", 0.3333, 0.0, 0.3723], ["C", 0.1667, 0.1667, 0.3723], ["C", 0.3333, 0.5, 0.3723], ["C", 0.5, 0.8333, 0.3723], ["C", 0.5, 0.3333, 0.3723], ["C", 0.6667, 0.6667, 0.3723], ["C", 0.8333, 0.0, 0.3723], ["C", 0.6667, 0.1667, 0.3723], ["C", 0.8333, 0.5, 0.3723], ["C", 0.0, 0.8333, 0.3723], ["C", 0.0, 0.3333, 0.3723], ["H", 0.1667, 0.6667, 0.3485], ["H", 0.3333, 0.0, 0.3485], ["H", 0.1667, 0.1667, 0.3485], ["H", 0.3333, 0.5, 0.3485], ["H", 0.5, 0.8333, 0.3485], ["H", 0.5, 0.3333, 0.3485], ["H", 0.6667, 0.6667, 0.3485], ["H", 0.8333, 0.0, 0.3485], ["H", 0.6667, 0.1667, 0.3485], ["H", 0.8333, 0.5, 0.3485], ["H", 0.0, 0.8333, 0.3485], ["H", 0.0, 0.3333, 0.3485], ["Si", 0.9999, 0.5013, 0.9989], ["Si", 0.1677, 0.8379, 0.9971], ["Si", 0.9962, 0.9994, 0.9985], ["Si", 0.1671, 0.3349, 0.9993], ["Si", 0.3367, 0.6769, 0.9975], ["Si", 0.3342, 0.1694, 0.9991], ["Si", 0.5006, 0.5005, 0.0003], ["Si", 0.6631, 0.8296, 0.0011], ["Si", 0.5018, 0.0074, 0.0012], ["Si", 0.6707, 0.3359, 0.0011], ["Si", 0.8333, 0.669, 0.9981], ["Si", 0.8324, 0.1658, 0.0014], ["C", 0.167, 0.6702, 0.0119], ["C", 0.3318, 0.0017, 0.0135], ["C", 0.1654, 0.1668, 0.0124], ["C", 0.3337, 0.5048, 0.0121], ["C", 0.501, 0.838, 0.0139], ["C", 0.5006, 0.3341, 0.0141], ["C", 0.6672, 0.6661, 0.0142], ["C", 0.8316, 0.9984, 0.014], ["C", 0.669, 0.1695, 0.0151], ["C", 0.8358, 0.5045, 0.0133], ["C", 0.0005, 0.8352, 0.0122], ["C", 0.0003, 0.3346, 0.0138], ["Si", 0.1668, 0.6675, 0.0551], ["Si", 0.3323, 0.9998, 0.0557], ["Si", 0.1662, 0.1662, 0.0554], ["Si", 0.3331, 0.5013, 0.0553], ["Si", 0.4998, 0.8339, 0.056], ["Si", 0.4999, 0.3332, 0.0561], ["Si", 0.6671, 0.6663, 0.0561], ["Si", 0.8331, 0.9994, 0.0562], ["Si", 0.6671, 0.1669, 0.0567], ["Si", 0.834, 0.5013, 0.0557], ["Si", 0.0002, 0.8335, 0.0552], ["Si", 0.0001, 0.3337, 0.056], ["C", 0.1667, 0.5, 0.07], ["C", 0.3333, 0.8333, 0.07], ["C", 0.1667, 1.0, 0.07], ["C", 0.3333, 0.3333, 0.07], ["C", 0.5, 0.6667, 0.07], ["C", 0.5, 0.1667, 0.07], ["C", 0.6667, 0.5, 0.07], ["C", 0.8333, 0.8333, 0.07], ["C", 0.6667, 1.0, 0.07], ["C", 0.8333, 0.3333, 0.07], ["C", 0.0, 0.6667, 0.07], ["C", 0.0, 0.1667, 0.07], ["Si", 0.1667, 0.5, 0.1123], ["Si", 0.3333, 0.8333, 0.1123], ["Si", 0.1667, 1.0, 0.1123], ["Si", 0.3333, 0.3333, 0.1123], ["Si", 0.5, 0.6667, 0.1123], ["Si", 0.5, 0.1667, 0.1123], ["Si", 0.6667, 0.5, 0.1123], ["Si", 0.8333, 0.8333, 0.1123], ["Si", 0.6667, 1.0, 0.1123], ["Si", 0.8333, 0.3333, 0.1123], ["Si", 0.0, 0.6667, 0.1123], ["Si", 0.0, 0.1667, 0.1123], ["C", 0.1667, 0.6667, 0.1263], ["C", 0.3333, 0.0, 0.1263], ["C", 0.1667, 0.1667, 0.1263], ["C", 0.3333, 0.5, 0.1263], ["C", 0.5, 0.8333, 0.1263], ["C", 0.5, 0.3333, 0.1263], ["C", 0.6667, 0.6667, 0.1263], ["C", 0.8333, 0.0, 0.1263], ["C", 0.6667, 0.1667, 0.1263], ["C", 0.8333, 0.5, 0.1263], ["C", 0.0, 0.8333, 0.1263], ["C", 0.0, 0.3333, 0.1263], ["Si", 0.1667, 0.6667, 0.1684], ["Si", 0.3333, 0.0, 0.1684], ["Si", 0.1667, 0.1667, 0.1684], ["Si", 0.3333, 0.5, 0.1684], ["Si", 0.5, 0.8333, 0.1684], ["Si", 0.5, 0.3333, 0.1684], ["Si", 0.6667, 0.6667, 0.1684], ["Si", 0.8333, 0.0, 0.1684], ["Si", 0.6667, 0.1667, 0.1684], ["Si", 0.8333, 0.5, 0.1684], ["Si", 0.0, 0.8333, 0.1684], ["Si", 0.0, 0.3333, 0.1684], ["C", 1.0, 0.5, 0.1823], ["C", 0.1667, 0.8333, 0.1823], ["C", 0.0, 0.0, 0.1823], ["C", 0.1667, 0.3333, 0.1823], ["C", 0.3333, 0.6667, 0.1823], ["C", 0.3333, 0.1667, 0.1823], ["C", 0.5, 0.5, 0.1823], ["C", 0.6667, 0.8333, 0.1823], ["C", 0.5, 1.0, 0.1823], ["C", 0.6667, 0.3333, 0.1823], ["C", 0.8333, 0.6667, 0.1823], ["C", 0.8333, 0.1667, 0.1823], ["Si", 1.0, 0.5, 0.2245], ["Si", 0.1667, 0.8333, 0.2245], ["Si", 0.0, 0.0, 0.2245], ["Si", 0.1667, 0.3333, 0.2245], ["Si", 0.3333, 0.6667, 0.2245], ["Si", 0.3333, 0.1667, 0.2245], ["Si", 0.5, 0.5, 0.2245], ["Si", 0.6667, 0.8333, 0.2245], ["Si", 0.5, 1.0, 0.2245], ["Si", 0.6667, 0.3333, 0.2245], ["Si", 0.8333, 0.6667, 0.2245], ["Si", 0.8333, 0.1667, 0.2245], ["C", 0.1667, 0.6667, 0.2386], ["C", 0.3333, 0.0, 0.2386], ["C", 0.1667, 0.1667, 0.2386], ["C", 0.3333, 0.5, 0.2386], ["C", 0.5, 0.8333, 0.2386], ["C", 0.5, 0.3333, 0.2386], ["C", 0.6667, 0.6667, 0.2386], ["C", 0.8333, 0.0, 0.2386], ["C", 0.6667, 0.1667, 0.2386], ["C", 0.8333, 0.5, 0.2386], ["C", 0.0, 0.8333, 0.2386], ["C", 0.0, 0.3333, 0.2386], ["H", 0.1667, 0.6667, 0.2624], ["H", 0.3333, 0.0, 0.2624], ["H", 0.1667, 0.1667, 0.2624], ["H", 0.3333, 0.5, 0.2624], ["H", 0.5, 0.8333, 0.2624], ["H", 0.5, 0.3333, 0.2624], ["H", 0.6667, 0.6667, 0.2624], ["H", 0.8333, 0.0, 0.2624], ["H", 0.6667, 0.1667, 0.2624], ["H", 0.8333, 0.5, 0.2624], ["H", 0.0, 0.8333, 0.2624], ["H", 0.0, 0.3333, 0.2624], ["O", 0.3187, 0.7723, 0.6996], ["O", 0.9305, 0.0859, 0.8478], ["Hf", 0.626, 0.4162, 0.8666], ["Hf", 0.7408, 0.1224, 0.7384], ["O", 0.5053, 0.096, 0.9082], ["Hf", 0.4424, 0.7214, 0.8747], ["O", 0.3449, 0.178, 0.9624], ["O", 0.4089, 0.2959, 0.8643], ["O", 0.0022, 0.4008, 0.8137], ["O", 0.5173, 0.8375, 0.7726], ["O", 0.5111, 0.6242, 0.9013], ["O", 0.7124, 0.6764, 0.6998], ["O", 0.8995, 0.871, 0.739], ["O", 0.6857, 0.3377, 0.6497], ["Nd", 0.372, 0.0162, 0.6773], ["O", 0.8354, 0.1574, 0.9643], ["O", 0.6706, 0.8317, 0.6495], ["O", 0.5155, 0.9919, 0.6473], ["O", 0.8992, 0.1841, 0.7079], ["O", 0.646, 0.6226, 0.7578], ["Nd", 0.2834, 0.7467, 0.7508], ["Hf", 0.641, 0.6177, 0.9323], ["O", 0.9965, 0.4875, 0.9623], ["Hf", 0.6614, 0.5795, 0.8022], ["Hf", 0.4173, 0.8799, 0.9321], ["O", 0.7439, 0.173, 0.8211], ["O", 0.1767, 0.3, 0.8249], ["O", 0.2799, 0.5696, 0.8526], ["Hf", 0.5684, 0.981, 0.8063], ["O", 0.8214, 0.543, 0.7757], ["Hf", 0.7947, 0.9756, 0.9362], ["O", 0.1252, 0.8136, 0.7686], ["O", 0.4917, 0.4978, 0.6502], ["O", 0.8106, 0.8194, 0.9135], ["O", 0.8156, 0.6405, 0.647], ["Hf", 0.8486, 0.6514, 0.7337], ["Hf", 0.7114, 0.833, 0.7615], ["O", 0.1683, 0.3274, 0.6468], ["O", 0.0864, 0.0041, 0.8972], ["O", 0.7539, 0.456, 0.7114], ["Nd", 0.717, 0.1231, 0.8749], ["O", 0.8927, 0.151, 0.9092], ["Hf", 0.1885, 0.8541, 0.8104], ["Hf", 0.2548, 0.5126, 0.808], ["O", 0.631, 0.1952, 0.767], ["O", 0.9037, 0.3143, 0.7581], ["Hf", 0.0177, 0.8484, 0.9295], ["O", 0.6475, 0.1772, 0.7052], ["Hf", 0.1039, 0.345, 0.7316], ["Nd", 0.9098, 0.8459, 0.857], ["O", 0.3535, 0.7163, 0.9615], ["O", 0.5643, 0.8934, 0.8464], ["Nd", 0.1494, 0.0409, 0.7522], ["Hf", 0.0068, 0.3356, 0.9396], ["Hf", 0.5176, 0.2386, 0.9376], ["O", 0.6576, 0.8161, 0.9643], ["Nd", 0.0518, 0.5706, 0.8732], ["O", 0.008, 0.9977, 0.6474], ["Hf", 0.5177, 0.2469, 0.7344], ["O", 0.6689, 0.9135, 0.7218], ["O", 0.8316, 0.6783, 0.961], ["O", 0.1693, 0.8509, 0.9597], ["O", 0.9769, 0.6962, 0.9013], ["O", 0.4487, 0.5145, 0.8068], ["O", 0.1698, 0.8214, 0.6491], ["O", 0.7731, 0.7958, 0.8042], ["O", 0.0737, 0.2046, 0.7679], ["O", 0.7801, 0.0371, 0.7795], ["O", 0.3612, 0.0453, 0.7286], ["Hf", 0.1274, 0.6498, 0.678], ["O", 0.7036, 0.6139, 0.851], ["O", 0.6779, 0.3302, 0.9649], ["O", 0.0288, 0.7132, 0.7085], ["O", 0.1455, 0.02, 0.8084], ["O", 0.6012, 0.9115, 0.912], ["O", 0.9739, 0.9873, 0.9613], ["O", 0.3248, 0.1693, 0.648], ["O", 0.6098, 0.4302, 0.913], ["O", 0.4742, 0.3211, 0.6961], ["O", 0.0337, 0.4546, 0.7017], ["O", 0.2987, 0.466, 0.7045], ["O", 0.2135, 0.5094, 0.7622], ["Hf", 0.8409, 0.3098, 0.6788], ["Nd", 0.1487, 0.2359, 0.877], ["O", 0.3086, 0.652, 0.6482], ["O", 0.0422, 0.7423, 0.8406], ["O", 0.8396, 0.1736, 0.6487], ["O", 0.1016, 0.4109, 0.9008], ["Hf", 0.8056, 0.3594, 0.7925], ["Hf", 0.6644, 0.501, 0.6751], ["Hf", 0.9639, 0.1894, 0.8074], ["O", 0.4059, 0.0182, 0.8116], ["O", 0.39, 0.2636, 0.7628], ["O", 0.5092, 0.5002, 0.964], ["O", 0.5049, 0.0302, 0.9647], ["Hf", 0.2854, 0.3069, 0.6781], ["O", 0.7851, 0.3673, 0.873], ["O", 0.142, 0.1744, 0.7085], ["O", 0.9844, 0.4898, 0.6478], ["Nd", 0.8689, 0.9582, 0.6858], ["Nd", 0.363, 0.2394, 0.8135], ["Nd", 0.4868, 0.7021, 0.6837], ["O", 0.6357, 0.3788, 0.8187], ["O", 0.1567, 0.329, 0.9625], ["O", 0.2692, 0.7143, 0.8053], ["O", 0.3048, 0.7638, 0.8959]]}, "definitions": "The barrier for holes is the channel's valence edge less the insulator's, and that for electrons is the insulator's conduction edge less the channel's. By our own rule, the glass's valence edge passes over one filled level for every 20 anions, which in oxides usually puts it 0.2 to 0.7 eV under the highest, and with nitrogen can put it further. Its conduction edge passes over up to as many empty levels that are spread over fewer than ten atoms.", "run_times": ["r²SCAN and HSE06 on the channel's crystal in our DFT code (8 atoms): 8 s on 16 vCPUs (Intel Xeon).", "melt, quench and vibrations of the glass with PET-MAD, 6 runs (97 atoms): 1,496 to 2,676 s each on 4 vCPUs (AMD EPYC).", "r²SCAN relaxation of the glass in our DFT code, 6 runs (97 atoms): 206 to 702 s each on 16 vCPUs (AMD EPYC, Intel Xeon).", "levels of the glass in our DFT code, once with HSE06 and twice with dielectric-dependent PBE0, 6 runs (97 atoms): 371 to 950 s each on 16 vCPUs (AMD EPYC, Intel Xeon).", "melt and quench of the insulator on the channel with PET-MAD, 10 runs (274 atoms): 667 to 1,677 s each on 16 vCPUs (AMD EPYC, Intel Xeon).", "r²SCAN relaxation of the stack in our DFT code, 10 runs (370 atoms): 301 to 1,087 s each on 16 vCPUs (AMD EPYC, Intel Xeon)."]}